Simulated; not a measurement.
{"film": "amorphous In–Ga–Zn oxide (In:Ga:Zn = 2:1:1)", "defect": "an oxygen vacancy", "method": "Plane-wave PAW DFT in VASP 6.6.1, with the potentials In_d, Ga_d_GW, Zn, O and H, at 450 eV, in a periodic amorphous cell of about 72 metal atoms, made self-consistent at the one k-point (¼, ¼, ¼). Each run begins with a rough one in PBEsol, which in a charged cell gives a BRMIX warning, as it starts from neutral atoms. Every run is a single point at a structure that r²SCAN relaxed in our DFT code, in a cell that a learned potential had quenched. A defect's structure is a minimum from a search about one site. It needn't be the lowest there, nor its charge the stable one. The cell has one defect for about 100 O, and a uniform background cancels any charge. Its O are matched to the perfect film's by the least movement, which also names any vacant site, and a distance from the defect is from the nearest of that site and its H. r²SCAN and LAK are meta-GGAs, and HSE06 is a screened hybrid. A quadrupole coupling, as NMR sees it, is C_Q = eQV_zz/h, where V_zz is the largest principal value in size of the electric field gradient at the nucleus, with the atoms at rest and no spin. η is that tensor's asymmetry, from 0 to 1, and near 1 the sign of C_Q means little. Q is 2.85783 for ²H, −25.58 for ¹⁷O, 772 for ¹¹⁵In, 107 for ⁷¹Ga and 122 for ⁶⁷Zn, in mb (Pyykkö, Mol. Phys. 116, 1328, 2018), the last good to 8%. The cores are frozen, so their polarisation is left out. The atoms described are any H, any hydroxyl's O, the nearest metal to any H on metal and, where electrons are trapped, the nearby metal or pair of metals whose spheres gain most s electrons in r²SCAN. Beside an H, those must also match the metals that hold the electrons in our DFT code. If that leaves no O or no metal, the most changed one is added, which is that within 4 Å whose 1s level the defect moves most, up or down. In, Ga and Zn count as bonded to O within 2.65, 2.35 and 2.5 Å, and to H within 2.45, 2.2 and 2.25, and H to O within 1.3.", "film's_making": "The film is modelled by 8 cubic, periodic and stoichiometric cells of 171 atoms, with no surface and no hydrogen of their own. A learned potential cooled each from a melt, at 10 K/ps from 1,900 to 700 K, at no pressure. r²SCAN relaxed the cells to zero pressure, though a cube keeps a shear stress of about 1 GPa, and aged them: it put a vacancy (neutral, and +2) or a proton at each O, or a hydride beside each metal atom, relaxed, undid that and relaxed again, and kept any form that was over 0.04 eV lower with no O–O or metal–metal bond. A wider search can still find lower ones. A sputtered or ALD film isn't made so, and its structure may differ.", "known_errors": "Against PySCF's r²SCAN with all electrons in 11 small molecules, the gradients at In, Ga and Zn were on average 10 to 12% too small with the usual potentials, and 2 to 4% with semicore ones, which free the next s and p shells. With either they were about 4% too small at O, and 3% too large at H. In four cells of amorphous InGaZnO₄, semicore potentials raised In's by 10%, Ga's by 9% and Zn's by 4%. No value here is corrected for that. In five defects' cells with the usual potentials, a cutoff of 600 eV or four k-points moved an element's in r²SCAN by under 1% on average. No larger cell was tried, and no second code has repeated a film.", "lab_check": "Against seven measured couplings of Zn, Ga and O in crystalline oxides and hydroxides, r²SCAN's median miss was 20%, which misses our bar of 15%, LAK's 20% and HSE06's 18%. r²SCAN's were 20 to 26% too small at three Ga, 43% at the one Zn, and up to 17% too large at three O. With semicore potentials, which we tried afterwards, its median miss was 18%. We found none at In or H, or in a film.", "series": "Quadrupole couplings: oxygen vacancies in amorphous In–Ga–Zn oxide (In:Ga:Zn = 2:1:1)", "cell": {"name": "cell 4, site 151", "atoms_with_no_defect": "In36 Ga18 Zn18 O99", "side_Å": 13.0, "film's_density_g/cm³": 6.1}, "charge": "0", "metals_about_the_vacant_site_in_the_perfect_film": "Ga2Zn", "atoms_within_4_Å_of_the_defect_or_described_below,_by_their_numbers_in_this_cell,_xyz_in_Å": "the vacant site: 0.00 0.00 0.00; Zn 58: -1.08 0.54 -0.96; Ga 47: 1.14 0.94 0.50; Ga 40: -0.41 -1.49 1.64; O 145: 1.03 -2.08 0.60; Ga 39: 1.43 -1.59 -1.26; O 160: 2.56 -0.21 -0.42; O 161: -0.36 -2.18 -1.62; O 73: -1.11 -0.01 2.55; O 150: -2.83 0.23 0.13; O 112: -1.13 2.56 -0.85; O 139: 0.34 2.63 1.51; O 153: 1.93 0.57 2.31; O 154: 2.10 2.49 -0.42; O 95: -1.86 -2.49 1.10; O 102: 1.26 -0.72 -3.02; Ga 51: -2.65 0.86 1.90; O 156: -1.69 0.40 -2.96; Zn 69: 0.61 3.04 -1.61; Zn 64: -3.30 -1.63 -0.36; In 6: -0.73 -1.48 -3.55; In 11: 0.55 1.82 3.47", "about_this_form": ["In r²SCAN this form's highest filled level lies 0.3 to 0.7 eV under the conduction edge. "], "nuclei": [{"nucleus": "¹⁷O of atom 145", "is": "the most changed O within 4 Å", "neighbours_(and_how_many_O_each_metal_has)": "Ga at 1.86 Å (4 O), Ga at 1.97 Å (5 O), In at 2.11 Å (6 O)", "from_the_defect_Å": 2.4, "in_the_perfect_film": "Ga at 1.89 Å (5 O), Ga at 1.94 Å (5 O), In at 2.05 Å (6 O)", "moved_from_there_Å": 0.16, "in_the_perfect_film_in_r²SCAN": {"C_Q_MHz": 3.88, "η": 0.4}, "C_Q_MHz": {"r²SCAN": 4.94, "LAK": 4.68, "HSE06": 5.09}, "η": {"r²SCAN": 0.59, "LAK": 0.64, "HSE06": 0.54}}, {"nucleus": "⁷¹Ga of atom 47", "is": "a metal with a share of the trapped electrons", "neighbours": "O at 2.01, 2.04, 2.05 and 2.13 Å; nearest metal Zn at 2.69 Å", "from_the_defect_Å": 1.56, "in_the_perfect_film": "O at 1.86, 1.93, 1.95, 1.99 and 2.03 Å; nearest metal Ga at 2.88 Å", "moved_from_there_Å": 0.3, "s_electrons_gained_in_r²SCAN": 0.12, "in_the_perfect_film_in_r²SCAN": {"C_Q_MHz": -6.3, "η": 0.45}, "C_Q_MHz": {"r²SCAN": -11.9, "LAK": -13.8, "HSE06": -13.1}, "η": {"r²SCAN": 0.52, "LAK": 0.46, "HSE06": 0.47}}], "other_atoms_within_4_Å": {"columns": "the atom (and its neighbours), its distance from the defect in Å, C_Q in MHz in the perfect film in r²SCAN, the same here in r²SCAN, LAK and HSE06, and η here in r²SCAN", "rows": ["Zn 58 (3 O, was 4 O) 1.54 -19.2 -6.9 -8.2 -8.1 0.69", "Ga 40 (4 O, was 5 O) 2.25 24.0 23.6 23.8 24.3 0.56", "Ga 39 (5 O) 2.48 11.5 -10.1 -10.2 -10.2 0.84", "O 160 (In2Ga2) 2.60 -1.39 -2.11 -2.01 -2.16 0.81", "O 161 (In2Ga) 2.74 4.62 3.49 3.23 3.79 0.32", "O 73 (InGa2Zn) 2.78 -2.76 -3.25 -3.15 -3.35 0.79", "O 150 (GaZn3) 2.84 -2.99 -2.81 -2.71 -2.92 0.51", "O 112 (Ga2Zn2) 2.92 -2.77 2.27 -2.21 2.34 0.98", "O 139 (InGa3) 3.06 2.10 -1.70 -1.59 -1.86 0.81", "O 153 (In3Ga) 3.07 -1.79 1.97 1.86 2.07 0.87", "O 154 (InGa2Zn) 3.28 -1.44 -1.57 -1.43 -1.72 0.61", "O 95 (In2GaZn) 3.30 -2.14 2.42 2.29 2.54 0.65", "O 102 (InGa2) 3.35 4.17 3.87 3.65 4.07 0.64", "Ga 51 (4 O) 3.37 8.5 11.1 11.2 11.6 0.25", "O 156 (In2Zn2) 3.43 1.29 1.24 1.13 1.36 0.71", "Zn 69 (4 O) 3.49 -4.8 5.8 5.9 6.0 0.91", "Zn 64 (5 O) 3.70 -19.3 -20.3 -20.8 -21.0 0.80", "In 6 (6 O) 3.92 -188 -172 -171 -183 0.48", "In 11 (6 O) 3.95 279 301 298 316 0.47"]}, "run_times": ["r²SCAN ground state, with core levels and field gradients, in VASP, 2 runs (170 to 171 atoms): 772 to 816 s each on 16 vCPUs (AMD EPYC).", "LAK ground state, with core levels and field gradients, in VASP (170 atoms): 542 s on 16 vCPUs (Intel Xeon).", "HSE06 ground state, with core levels and field gradients, in VASP (170 atoms): 2,205 s on 16 vCPUs (Intel Xeon)."]}